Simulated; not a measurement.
{"formula": "C10H8CoN14", "space_group": "C2/c", "property": "one free layer's structure and bands, and the energy to peel it off the crystal", "method": {"name": "r²SCAN+rVV10, with HSE06 for the gap that is marked so", "program": "dft", "known_error": "Layers with moments or a Hubbard U are all but untested against measurement, and in our tests of r²SCAN+rVV10 on others its exfoliation energies lay within the wide scatter of measurements for three crystals and 35% under the one measurement for a fourth, the gaps of 11 monolayers were on average a fifth narrower than tunnelling spectra give on a substrate (which itself narrows them), and the ionisation energies of three dichalcogenides were within 0.15 eV of the usual values on a substrate, so that with the narrow gaps their affinities came out 0.4 to 0.6 eV too large, while wide-gap BN's ionisation energy was 1.5 eV too small. Those tests were all without HSE06."}, "notes": ["The layers touch through hydrogen atoms and may be held by hydrogen bonds, which hold none of the crystals in our tests.", "X lies along the layer's a, and Y along its b.", "The layer's values leave out spin–orbit coupling.", "The free layer keeps the order of spins that it has within the crystal, and no other was tried.", "The shortest contact between the crystal's layers is N–H.", "The layer was relaxed with about 14 Å of vacuum between its images, keeping its symmetry, and wasn't tested for distortions or unstable vibrations. Its cell is converged to about 0.3% by its stress, with any steps made between relaxations in fixed cells.", "The space group and the ground state are the bulk crystal's, as are the sizes of the errors in the later notes, though their warnings about the method hold for the layer too.", "The remaining notes are on the crystal's structure and ground state.", "Without a U, the gap in r²SCAN+rVV10 of a compound with moments on an open d shell can be several times too narrow.", "r²SCAN+rVV10 can choose the wrong magnetic order, or give one to a crystal that really has none."], "caution": "Some of these results are doubtful; see the notes after them.", "values": {"exfoliation_energy_meV_per_Å2": 20.3, "exfoliation_energy_meV_per_atom": 36, "layer_band_gap_eV": 1.57, "layer_gap_is_direct": null, "layer_least_direct_gap_eV": 1.57, "layer_least_direct_gap_at": "Γ", "layer_band_gap_hse06_eV": 3.35, "layer_ionisation_energy_eV": 4.89, "layer_electron_affinity_eV": 3.32, "layer_magnetic_order": "antiferromagnetic", "layer_thickness_between_outermost_nuclei_Å": 9.6, "layer_strain_when_freed_percent": {"least": -0.4, "greatest": -0.1}, "layer_spacing_in_the_crystal_Å": 6.31, "shortest_contact_between_layers_Å": 2.06}, "structure": {"free_layer": {"layer_group_in_its_standard_setting": "pman", "cell": {"a": 8.731, "b": 13.321, "gamma": 90.0}, "columns": ["element", "x", "y", "height_Å", "moment_within_its_sphere_μB"], "atoms": [["Co", 0.0, 0.0, 0.0, 2.59], ["Co", 0.5, 0.5, 0.0, -2.59], ["C", 0.7458, 0.0, -3.747, 0.0], ["C", 0.7542, 0.5, -3.747, 0.0], ["C", 0.64, 0.5, -2.772, 0.0], ["C", 0.86, 0.0, -2.772, 0.0], ["C", 0.5691, 0.0, -2.11, 0.0], ["C", 0.9309, 0.5, -2.11, 0.0], ["C", 0.1775, 0.1788, -1.492, 0.0], ["C", 0.1775, 0.8212, -1.492, 0.0], ["C", 0.3225, 0.3212, -1.492, 0.0], ["C", 0.3225, 0.6788, -1.492, 0.0], ["C", 0.6775, 0.3212, 1.492, 0.0], ["C", 0.6775, 0.6788, 1.492, 0.0], ["C", 0.8225, 0.1788, 1.492, 0.0], ["C", 0.8225, 0.8212, 1.492, 0.0], ["C", 0.0691, 0.5, 2.11, 0.0], ["C", 0.4309, 0.0, 2.11, 0.0], ["C", 0.14, 0.0, 2.772, 0.0], ["C", 0.36, 0.5, 2.772, 0.0], ["C", 0.2458, 0.5, 3.747, 0.0], ["C", 0.2542, 0.0, 3.747, 0.0], ["N", 0.5996, 0.0, -3.437, -0.01], ["N", 0.9004, 0.5, -3.437, 0.01], ["N", 0.25, 0.25, -2.089, 0.0], ["N", 0.25, 0.75, -2.089, 0.0], ["N", 0.077, 0.5, -1.733, 0.0], ["N", 0.423, 0.0, -1.733, 0.0], ["N", 0.6784, 0.5, -1.488, -0.04], ["N", 0.8216, 0.0, -1.488, 0.04], ["N", 0.6767, 0.0, -1.128, 0.0], ["N", 0.8233, 0.5, -1.128, 0.0], ["N", 0.1091, 0.1099, -1.085, 0.02], ["N", 0.1091, 0.8901, -1.085, 0.02], ["N", 0.3909, 0.3901, -1.085, -0.02], ["N", 0.3909, 0.6099, -1.085, -0.02], ["N", 0.6091, 0.3901, 1.085, -0.02], ["N", 0.6091, 0.6099, 1.085, -0.02], ["N", 0.8909, 0.1099, 1.085, 0.02], ["N", 0.8909, 0.8901, 1.085, 0.02], ["N", 0.1767, 0.5, 1.128, 0.0], ["N", 0.3233, 0.0, 1.128, 0.0], ["N", 0.1784, 0.0, 1.488, 0.04], ["N", 0.3216, 0.5, 1.488, -0.04], ["N", 0.577, 0.0, 1.733, 0.0], ["N", 0.923, 0.5, 1.733, 0.0], ["N", 0.75, 0.25, 2.089, 0.0], ["N", 0.75, 0.75, 2.089, 0.0], ["N", 0.0996, 0.5, 3.437, 0.01], ["N", 0.4004, 0.0, 3.437, -0.01], ["H", 0.7248, 0.5, -4.802, 0.0], ["H", 0.7752, 0.0, -4.802, 0.0], ["H", 0.519, 0.5, -2.994, 0.0], ["H", 0.981, 0.0, -2.994, 0.0], ["H", 0.1579, 0.5, -2.447, 0.0], ["H", 0.3421, 0.0, -2.447, 0.0], ["H", 0.1108, 0.5, -0.754, 0.0], ["H", 0.3892, 0.0, -0.754, 0.0], ["H", 0.6108, 0.0, 0.754, 0.0], ["H", 0.8892, 0.5, 0.754, 0.0], ["H", 0.6579, 0.0, 2.447, 0.0], ["H", 0.8421, 0.5, 2.447, 0.0], ["H", 0.019, 0.0, 2.994, 0.0], ["H", 0.481, 0.5, 2.994, 0.0], ["H", 0.2248, 0.0, 4.802, 0.0], ["H", 0.2752, 0.5, 4.802, 0.0]], "relaxed_in": "r²SCAN+rVV10"}, "bulk_crystal": {"cell": {"a": 14.563, "b": 8.767, "c": 13.333, "beta": 119.99}, "sites": [["Co", "4c", 0.25, 0.25, 0], ["C", "8f", 0.0297, 0.1154, 0.8939], ["C", "8f", 0.0483, 0.0025, 0.6522], ["C", "8f", 0.0811, 0.1749, 0.4116], ["C", "8f", 0.1307, 0.4212, 0.7561], ["C", "8f", 0.1385, 0.4377, 0.1167], ["N", "8f", 0.0242, 0.143, 0.1448], ["N", "8f", 0.087, 0.4847, 0.6552], ["N", "8f", 0.1101, 0.3207, 0.425], ["N", "8f", 0.1312, 0.076, 0.9446], ["N", "8f", 0.1594, 0.0685, 0.4553], ["N", "8f", 0.1587, 0.3575, 0.8435], ["N", "8f", 0.1754, 0.3667, 0.0719], ["H", "8f", 0.0129, 0.2359, 0.8905], ["H", "8f", 0.0526, 0.401, 0.3945], ["H", "8f", 0.132, 0.033, 0.6972], ["H", "8f", 0.1875, 0.3542, 0.4655]], "relaxed_in": "r²SCAN+rVV10", "starting_structure": "a measured one from the Crystallography Open Database"}}, "ground_state": {"method": "r²SCAN+rVV10", "program": "dft", "energy_above_hull_meV_per_atom": 269, "magnetic_order": "antiferromagnetic", "kind_of_order_is_decided_in_this_method": false}, "notes_on_the_results": {"notes": ["The crystal's layers may have a better stacking, from which peeling would take more, but the search for it didn't settle.", "The layer's gap comes out indirect, with its valence top at Γ and its conduction bottom at X, but by under 0.1 eV, too little for the method to settle.", "In HSE06, by the DFT code, at the same positions and without spin–orbit coupling, the layer's gap is 3.35 eV. The crystal's gap in HSE06 is 3.47 eV.", "The remaining notes are on the crystal's structure and ground state.", "The magnetic order is undecided, since the lowest states are too close to rank with confidence.", "The gap depends on the order: in r²SCAN+rVV10 and on the same k-points, another state, with a net moment of 3.0 μB per formula unit, has a gap that is 0.28 eV narrower."]}, "run_times": {"this_property": ["r²SCAN+rVV10 single point, 12 runs (66 atoms, spin-polarised): from 28 s (30 k-points) to 58 s (6 k-points, cell with vacuum) on 16 vCPUs (AMD EPYC), summing to 7.9 min.", "r²SCAN+rVV10 relaxation in a fixed cell, 11 runs (66 atoms, 6 k-points, spin-polarised, cell with vacuum): from 63 s (5 steps) to 2.8 min (12 steps) on 16 vCPUs (AMD EPYC), summing to 20 min.", "r²SCAN+rVV10 single point with band energies, 2 runs (66 atoms, 6 k-points, spin-polarised, cell with vacuum): 2.2 min (bands at 22 k-points) and 2.3 min (bands at 35 k-points) on 16 vCPUs (AMD EPYC).", "HSE06 single point with band energies, 2 runs (66 atoms, spin-polarised): 1.7 min (15 k-points, bands at 2 k-points) and 3.0 min (4 k-points, bands at 1 k-point, cell with vacuum) on 32 vCPUs (AMD EPYC).", "Together these used 11 vCPU-hours."]}}